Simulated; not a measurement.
{"series": "Binding of NH₂OH, to give M(III) with 2 × hydroxylamine, at a net charge of +3", "what_changes": "the element M", "about": "These values are gathered from the members' own records, and the series may have further members that aren't given here. A pair of members is compared in the methods that have both. The methods disagree on it if two put it in opposite orders, each by more than any stated margin, and it's otherwise too close to tell if one is within that margin. Signs are counted likewise. A percentage is null where the mean size is within the margin. Agreement between methods doesn't show that they're right.", "quantities": [{"quantity": "log₁₀ K of binding, with 12 outer waters", "methods_and_checks": ["Single points in def2-TZVPD and SMD water, with any CCSD(T) in a local approximation (DLPNO) and near its basis limit, on B3LYP-D4's structures and vibrations of the lowest forms that a learned potential proposed, at 25 °C. Any CCSD(T) has ωB97M-V's outer waters. All methods share their arrangements, which scatter by about 6 kJ/mol a solute, so small differences between members may be chance. Against 553 binding constants that were measured, or follow from measured constants, ωB97M-V's values with 12 outer waters were 2.5 powers of ten off on average (50% of their mean size), with a mean error of +1.8. The other methods' average misses were: PBE0-D3(BJ) 3.3, r²SCAN-D4 2.9, CCSD(T) 2.5 (on 131). Between like-charged cases that differ only in the ion or the ligand, the 2741 changes were off by 67% of their measured mean size, and 92% of the 1754 of a power of ten or more had the right sign. Within one oxidation state, the 2708 changes were off by 67% of their measured mean size, and 92% of the 1736 of a power of ten or more had the right sign. The check of ωB97M-V, whose marks were 2 powers of ten, 50% and 85%, was missed."], "members": [{"member": "Cr", "note": "[Cr(NH₂OH)(H₂O)₅]³⁺ + NH₂OH ⇌ [Cr(NH₂OH)₂(H₂O)₄]³⁺ + H₂O.", "ωB97M-V": 4.1, "PBE0-D3(BJ)": 5.7, "r²SCAN-D4": 5.4}, {"member": "Fe", "note": "[Fe(NH₂OH)(H₂O)₅]³⁺ + NH₂OH ⇌ [Fe(NH₂OH)₂(H₂O)₄]³⁺ + H₂O.", "ωB97M-V": 2.0, "PBE0-D3(BJ)": 2.6, "r²SCAN-D4": 3.0}, {"member": "Ga", "note": "[Ga(NH₂OH)(H₂O)₅]³⁺ + NH₂OH ⇌ [Ga(NH₂OH)₂(H₂O)₄]³⁺ + H₂O.", "ωB97M-V": 5.1, "PBE0-D3(BJ)": 6.6, "r²SCAN-D4": 6.3, "CCSD(T)": 5.6}, {"member": "Ru", "note": "[Ru(NH₂OH)(H₂O)₅]³⁺ + NH₂OH ⇌ [Ru(NH₂OH)₂(H₂O)₄]³⁺ + H₂O.", "ωB97M-V": 7.0, "PBE0-D3(BJ)": 7.5, "r²SCAN-D4": 8.8}, {"member": "In", "note": "[In(NH₂OH)(H₂O)₅]³⁺ + NH₂OH ⇌ [In(NH₂OH)₂(H₂O)₄]³⁺ + H₂O.", "ωB97M-V": 1.1, "PBE0-D3(BJ)": 1.9, "r²SCAN-D4": 1.2, "CCSD(T)": 1.3}, {"member": "Bi", "note": "[Bi(NH₂OH)(H₂O)₇]³⁺ + NH₂OH ⇌ [Bi(NH₂OH)₂(H₂O)₆]³⁺ + H₂O.", "ωB97M-V": 3.1, "PBE0-D3(BJ)": 3.3, "r²SCAN-D4": 2.6, "CCSD(T)": 3.3}], "agreement": {"margin": 0.5, "all methods": {"on_each_member's_sign": {"agree": 6, "disagree": 0}, "on_each_pair's_order": {"agree": 14, "disagree": 0, "too_close_to_tell": 1}}, "PBE0-D3(BJ) against ωB97M-V": {"on_each_member's_sign": {"agree": 6, "disagree": 0}, "on_each_pair's_order": {"agree": 15, "disagree": 0}, "mean_difference": 0.867, "mean_absolute_difference_as_percent_of_the_mean_size": 23.2, "mean_absolute_difference_in_changes_between_members_as_percent_of_their_mean_size": 25.6}, "r²SCAN-D4 against ωB97M-V": {"on_each_member's_sign": {"agree": 6, "disagree": 0}, "on_each_pair's_order": {"agree": 14, "disagree": 0, "too_close_to_tell": 1}, "mean_difference": 0.817, "mean_absolute_difference_as_percent_of_the_mean_size": 26.3, "mean_absolute_difference_in_changes_between_members_as_percent_of_their_mean_size": 38.4}, "CCSD(T) against ωB97M-V": {"on_each_member's_sign": {"agree": 3, "disagree": 0}, "on_each_pair's_order": {"agree": 3, "disagree": 0}, "mean_difference": 0.3, "mean_absolute_difference_as_percent_of_the_mean_size": 9.7, "mean_absolute_difference_in_changes_between_members_as_percent_of_their_mean_size": 7.5}}}, {"quantity": "log₁₀ K of binding, with no outer waters", "methods_and_checks": ["Single points in def2-TZVPD and SMD water, with any CCSD(T) in a local approximation (DLPNO) and near its basis limit, on B3LYP-D4's structures and vibrations of the lowest forms that a learned potential proposed, at 25 °C. Each species' form was chosen by ωB97M-V, allowing for outer waters, and so needn't be its lowest without them, or in another method. Against 553 binding constants that were measured, or follow from measured constants, ωB97M-V's values with no outer waters were 9.3 powers of ten off on average (185% of their mean size), with a mean error of +9.3. The other methods' average misses were: PBE0-D3(BJ) 10.0, r²SCAN-D4 10.1, LC-ωPBE-D3(BJ) 10.4, CCSD(T) 9.1 (on 188). Between like-charged cases that differ only in the ion or the ligand, the 2741 changes were off by 121% of their measured mean size, and 93% of the 1754 of a power of ten or more had the right sign. Within one oxidation state, the 2708 changes were off by 120% of their measured mean size, and 93% of the 1736 of a power of ten or more had the right sign. The check of ωB97M-V, whose marks were 2 powers of ten, 50% and 85%, was missed."], "members": [{"member": "Cr", "note": "[Cr(NH₂OH)(H₂O)₅]³⁺ + NH₂OH ⇌ [Cr(NH₂OH)₂(H₂O)₄]³⁺ + H₂O.", "ωB97M-V": 6.7, "PBE0-D3(BJ)": 7.8, "r²SCAN-D4": 8.3, "LC-ωPBE-D3(BJ)": 7.6}, {"member": "Fe", "note": "[Fe(NH₂OH)(H₂O)₅]³⁺ + NH₂OH ⇌ [Fe(NH₂OH)₂(H₂O)₄]³⁺ + H₂O.", "ωB97M-V": 6.1, "PBE0-D3(BJ)": 7.2, "r²SCAN-D4": 7.8, "LC-ωPBE-D3(BJ)": 7.1}, {"member": "Ga", "note": "[Ga(NH₂OH)(H₂O)₅]³⁺ + NH₂OH ⇌ [Ga(NH₂OH)₂(H₂O)₄]³⁺ + H₂O.", "ωB97M-V": 5.1, "PBE0-D3(BJ)": 5.8, "r²SCAN-D4": 5.8, "LC-ωPBE-D3(BJ)": 5.8, "CCSD(T)": 5.5}, {"member": "Ru", "note": "[Ru(NH₂OH)(H₂O)₅]³⁺ + NH₂OH ⇌ [Ru(NH₂OH)₂(H₂O)₄]³⁺ + H₂O.", "ωB97M-V": 8.7, "PBE0-D3(BJ)": 9.9, "r²SCAN-D4": 11.0, "LC-ωPBE-D3(BJ)": 8.7}, {"member": "In", "note": "[In(NH₂OH)(H₂O)₅]³⁺ + NH₂OH ⇌ [In(NH₂OH)₂(H₂O)₄]³⁺ + H₂O.", "ωB97M-V": 3.8, "PBE0-D3(BJ)": 4.7, "r²SCAN-D4": 4.9, "LC-ωPBE-D3(BJ)": 4.6, "CCSD(T)": 4.1}, {"member": "Bi", "note": "[Bi(NH₂OH)(H₂O)₇]³⁺ + NH₂OH ⇌ [Bi(NH₂OH)₂(H₂O)₆]³⁺ + H₂O.", "ωB97M-V": 2.8, "PBE0-D3(BJ)": 3.5, "r²SCAN-D4": 3.6, "LC-ωPBE-D3(BJ)": 3.4, "CCSD(T)": 3.0}], "agreement": {"margin": 0.5, "all methods": {"on_each_member's_sign": {"agree": 6, "disagree": 0}, "on_each_pair's_order": {"agree": 14, "disagree": 0, "too_close_to_tell": 1}}, "PBE0-D3(BJ) against ωB97M-V": {"on_each_member's_sign": {"agree": 6, "disagree": 0}, "on_each_pair's_order": {"agree": 15, "disagree": 0}, "mean_difference": 0.95, "mean_absolute_difference_as_percent_of_the_mean_size": 17.2, "mean_absolute_difference_in_changes_between_members_as_percent_of_their_mean_size": 9.9}, "r²SCAN-D4 against ωB97M-V": {"on_each_member's_sign": {"agree": 6, "disagree": 0}, "on_each_pair's_order": {"agree": 14, "disagree": 0, "too_close_to_tell": 1}, "mean_difference": 1.37, "mean_absolute_difference_as_percent_of_the_mean_size": 24.7, "mean_absolute_difference_in_changes_between_members_as_percent_of_their_mean_size": 28.6}, "LC-ωPBE-D3(BJ) against ωB97M-V": {"on_each_member's_sign": {"agree": 6, "disagree": 0}, "on_each_pair's_order": {"agree": 14, "disagree": 0, "too_close_to_tell": 1}, "mean_difference": 0.667, "mean_absolute_difference_as_percent_of_the_mean_size": 12.0, "mean_absolute_difference_in_changes_between_members_as_percent_of_their_mean_size": 15.3}, "CCSD(T) against ωB97M-V": {"on_each_member's_sign": {"agree": 3, "disagree": 0}, "on_each_pair's_order": {"agree": 3, "disagree": 0}, "mean_difference": 0.3, "mean_absolute_difference_as_percent_of_the_mean_size": 7.7, "mean_absolute_difference_in_changes_between_members_as_percent_of_their_mean_size": 8.7}}}, {"quantity": "the product's shortest bond from the centre to that ligand, in Å", "methods_and_checks": ["B3LYP-D4 in C-PCM water, with no outer waters. Each species' form was chosen by ωB97M-V, allowing for outer waters, and so needn't be its lowest without them, or in another method."], "members": [{"member": "Cr", "note": "In [Cr(NH₂OH)₂(H₂O)₄]³⁺.", "B3LYP-D4": 1.919}, {"member": "Fe", "note": "In [Fe(NH₂OH)₂(H₂O)₄]³⁺.", "B3LYP-D4": 1.924}, {"member": "Ga", "note": "In [Ga(NH₂OH)₂(H₂O)₄]³⁺.", "B3LYP-D4": 1.927}, {"member": "Ru", "note": "In [Ru(NH₂OH)₂(H₂O)₄]³⁺.", "B3LYP-D4": 1.937}, {"member": "In", "note": "In [In(NH₂OH)₂(H₂O)₄]³⁺.", "B3LYP-D4": 2.132}, {"member": "Bi", "note": "In [Bi(NH₂OH)₂(H₂O)₆]³⁺.", "B3LYP-D4": 2.272}]}]}